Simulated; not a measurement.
{"formula": "Ag2ScAlO4", "space_group": "P-3m1", "property": "effective masses", "method": {"name": "r²SCAN without spin–orbit coupling or phonons, as the bare bands' conductivity masses, averaged over each edge's carriers at 300 K", "program": "The DFT code and BoltzTraP2 26.3.1", "known_error": "In our tests against HSE06 with spin–orbit coupling, r²SCAN's mean masses were 8% off for the electrons of 12 semiconductors and 13% off for the holes of nine, which were mostly too light."}, "notes": ["A carrier's mass is the harmonic mean over directions.", "The distance to the next band is the least at one k-point, among the states within 0.1 eV of the edge.", "The remaining notes are on the crystal's structure and ground state.", "r²SCAN puts Cu's and Ag's filled d levels too high, so such a compound's gap is typically 0.8 to 1.5 eV too narrow, and can close."], "values": {"electron_mass_mₑ": 0.53, "electron_masses_by_direction_mₑ": {"in the ab plane": 0.97, "along c": 0.28}, "electron_density_of_states_mass_mₑ": 0.62, "effective_density_of_conduction_states_at_300_K_per_cm3": 1.2e+19, "conduction_bottom_at": "Γ", "distance_to_the_next_conduction_band_eV": 1.47, "hole_mass_mₑ": 1.2, "hole_masses_by_direction_mₑ": {"in the ab plane": 1.0, "along c": 1.6}, "hole_density_of_states_mass_mₑ": 6.3, "effective_density_of_valence_states_at_300_K_per_cm3": 4e+20, "valence_top_at": "L", "distance_to_the_next_valence_band_eV": 0.05}, "structure": {"cell": {"a": 3.038, "c": 12.392}, "sites": [["Ag", "2d", "1/3", "2/3", 0.2564], ["Sc", "1a", 0, 0, 0], ["Al", "1b", 0, 0, 0.5], ["O", "2d", "1/3", "2/3", 0.0883], ["O", "2d", "1/3", "2/3", 0.4262]], "relaxed_in": "r²SCAN", "starting_structure": "a calculated one from the Open Quantum Materials Database"}, "ground_state": {"method": "r²SCAN", "program": "dft", "energy_above_hull_meV_per_atom": 67, "magnetic_order": "none"}, "run_times": {"this_property": ["r²SCAN single point with band energies, 3 runs (8 atoms, 128 k-points): from 9 s (bands at 88 k-points) to 12 s (bands at 257 k-points) on 4 vCPUs (AMD EPYC), summing to 32 s.", "r²SCAN single point with band energies, 2 runs (8 atoms, 128 k-points, bands at 320 k-points): 7 to 8 s each on 16 vCPUs (AMD EPYC).", "BoltzTraP2, band interpolation and Boltzmann transport (8 atoms, 3 bands, 595 irreducible k-points): 15 s on 4 vCPUs (AMD EPYC).", "Together these used 7.1 vCPU-minutes."]}}